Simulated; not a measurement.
{"formula": "RhIrGa2", "space_group": "Fm-3m", "property": "optical response and colour of a metal", "method": {"name": "r²SCAN", "program": "dft", "known_error": "In our tests on 21 metals, its reflectance near 633 nm missed the measured one by 4 percentage points in the median, but by 19 to 28 in copper, TiN and AuAl₂, and in an earlier test by 38 in VN."}, "notes": ["The spectrum is that of independent particles, without local fields or spin–orbit coupling. The free electrons' damping isn't calculated, but taken as 0.1 eV. The transitions between bands are smeared by 0.1 eV, and their lifetimes, which would smooth peaks and dips, are left out.", "A reflectance is a flat surface's at normal incidence, and the colour is that of its mirror reflection in daylight. They and ε are means over polarisations. The film is free-standing and has that mean ε, and the sunlight is AM1.5G. The sphere is far smaller than the wavelength, and a value for a range is a mean over photon energy.", "The lowest plasmon is taken as the first energy at which ε₁ rises through zero with an ε₂ under 2, or under 5 if that zero is sharp. The strongest peak of energy loss can lie far higher. Over 8 eV ε₁ often grazes zero, so the plasmon can be many eV wide, and another zero could have counted. Its energy hasn't been tested against measurement."], "values": {"unscreened_plasma_energy_of_free_electrons_eV": 5.2, "lowest_plasmon_eV": 19.84, "interband_onset_eV": null, "reflectance_percent": {"450 nm": 47, "550 nm": 46, "633 nm": 47, "650 nm": 48}, "permittivity_at_633_nm": {"ε1": 3.4, "ε2": 16}, "interband_ε2": {"0.5 eV": 18, "0.75 eV": 23, "1 eV": 24, "1.25 eV": 21, "1.5 eV": 16, "2 eV": 16, "3 eV": 13, "5 eV": 5.4}, "colour_CIELAB": {"L*": 74, "a*": 0, "b*": 0, "C*": 0}, "sunlight_absorbed_by_an_opaque_piece_percent": 46, "daylight_through_a_10_nm_film_percent": 27, "absorption_of_a_small_sphere_in_water_um2_per_um3": {"400 to 700 nm": 15, "700 to 1350 nm": 7.0}, "mean_interband_ε2_from_800_to_2500_nm": 21}, "structure": {"cell": {"a": 6.031}, "sites": [["Rh", "4a", 0, 0, 0], ["Ir", "4b", 0.5, 0.5, 0.5], ["Ga", "8c", 0.25, 0.25, 0.25]], "relaxed_in": "r²SCAN", "starting_structure": "a calculated one from the Open Quantum Materials Database"}, "ground_state": {"method": "r²SCAN", "program": "dft", "energy_above_hull_meV_per_atom": 0, "magnetic_order": "none"}, "notes_on_the_results": {"notes": ["The mean ε₁ first rises through zero at 1.48 eV, but with an ε₂ of 17 that is too damped to count as a plasmon. The lowest zero that is sharp, or has little loss, is the plasmon at 19.84 eV.", "Up to 8 eV, the mean ε₂ of the transitions between bands has local peaks of 24 at 0.9 eV and 12 at 7.6 eV. It is already over 1 at 0.3 eV, the lowest energy that is looked at, so no onset is given. A clear window, in which it stays under 1 just above the plasmon, is looked for only where the plasmon lies under 5 eV.", "Between 0.5 and 5 eV, a small sphere of it in water absorbs with its most prominent peak at 4.76 eV, where its cross-section for each volume is 60 μm² per μm³ and ε is 0.30 + 6.2i. The sphere's plasmon needs ε₁ near −3.5 and a small ε₂."]}, "run_times": {"this_property": ["r²SCAN single point with independent-particle optics (4 atoms, 10×10×10 k-mesh, 28 empty bands, k·p interpolation between the k-points): 1.9 min on 4 vCPUs (AMD EPYC)."]}}